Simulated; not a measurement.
{"formula": "Gd3FeGaS7", "space_group": "P6_3", "property": "Bader charges", "method": {"name": "r²SCAN, with Bader's analysis of the density", "program": "our DFT code", "known_error": "In our tests on over 100 crystals, our DFT code's and VASP's mean charges of an element differed by 0.01 e in the median, and by about 0.3 e at most, in perchlorates, where our DFT code's match a calculation with all the electrons."}, "notes": ["Sites are numbered by element in the order of the structure's list, and are given only where an element's atoms differ by 0.05 e or more.", "A Bader charge is not an oxidation state: in a salt it's usually smaller, and in an alloy it also counts how the atoms share the space.", "Our own script averages the atoms' charges, and gives any maximum of the density on a bond between two like atoms of a non-metal or metalloid to those atoms.", "The remaining notes are on the crystal's structure and ground state.", "r²SCAN can choose the wrong magnetic order, or give one to a crystal that really has none."], "caution": "Some of these results are doubtful; see the notes after them.", "structure": {"cell": {"a": 9.711, "c": 6.155}, "sites": [["Gd", "6c", 0.1538, 0.3769, 0], ["Fe", "2a", 0, 0, 0.3243], ["Ga", "2b", "1/3", "2/3", 0.4243], ["S", "2b", "1/3", "2/3", 0.7889], ["S", "6c", 0.09, 0.5691, 0.2696], ["S", "6c", 0.1006, 0.2358, 0.5834]], "relaxed_in": "r²SCAN", "starting_structure": "a measured one from the Crystallography Open Database"}, "values": {"mean_charges_e": null}, "ground_state": {"method": "r²SCAN", "program": "our DFT code", "energy_above_hull_meV_per_atom": 8, "magnetic_order": "ferrimagnetic"}, "notes_on_the_results": {"notes": ["A run for this analysis departs from the ground state's: the energy differs by over 25 meV per atom and a moment differs by 3.36 μB. So one of the two isn't converged, or they are in different states. For that reason its figures, which follow, don't count as the crystal's values.", "Bader charges, in e, as each element's mean: Gd +1.96, Fe +0.92, Ga +1.32 and S −1.16.", "Where an element's atoms differ, their charges by site are: S1 −1.15, S2 −1.14 and S3 −1.19.", "The atoms' regions have mean volumes, in Å³, of: Gd 16.6, Fe 11.0, Ga 11.5 and S 25.6.", "The remaining notes are on the crystal's structure and ground state.", "In its magnetic order, a distortion strains the crystal by up to 0.4% and shifts atoms by up to 0.03 Å, which is averaged out in the structure that is given.", "Without a U, the gap in r²SCAN of a compound with moments on an open d shell can be several times too narrow."]}, "run_times": {"this_property": ["Our DFT code, r²SCAN single point with Bader charges (24 atoms, 96 k-points, spin-polarised): 8.0 min on 16 vCPUs (AMD EPYC)."]}}